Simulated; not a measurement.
{"formula": "C10H12CdN2O8S2", "space_group": "P2_1/c", "property": "band gap", "method": {"name": "HSE06, without phonons or spin–orbit coupling, but for the values that name the coupling", "program": "dft", "known_error": "In our tests on crystals other than halides to which it gave 4 to 6 eV, HSE06 missed 14 measured band gaps by 0.4 eV on average, nearly always too narrow, and 28 edges of absorption by as much, either way."}, "notes": ["HSE06's band edges were sought on its k-mesh, at points where the ground state's bands lie at or near their edges, and where its own levels pointed to a narrower gap. So a place that symmetry doesn't fix is usually taken from those bands, and is only rough.", "Coordinates of k are in the reciprocal axes of the conventional cell."], "structure": {"cell": {"a": 7.766, "b": 13.071, "c": 6.993, "beta": 95.41}, "sites": [["N", "4e", 0.2003, 0.1229, 0.1143], ["H", "4e", 0.0274, 0.2416, 0.057], ["H", "4e", 0.1237, 0.6644, 0.7327], ["H", "4e", 0.1531, 0.5726, 0.873], ["H", "4e", 0.2439, 0.1212, 0.6346], ["H", "4e", 0.3906, 0.0146, 0.179], ["H", "4e", 0.4488, 0.6717, 0.7635], ["Cd", "2a", 0, 0, 0], ["C", "4e", 0.1605, 0.2228, 0.1031], ["C", "4e", 0.2819, 0.2008, 0.6462], ["C", "4e", 0.363, 0.0958, 0.1706], ["C", "4e", 0.4515, 0.2286, 0.7026], ["C", "4e", 0.4916, 0.168, 0.2155], ["O", "4e", 0.0752, 0.5982, 0.7651], ["O", "4e", 0.1971, 0.7167, 0.1508], ["O", "4e", 0.2382, 0.582, 0.394], ["O", "4e", 0.306, 0.5494, 0.0667], ["S", "4e", 0.2943, 0.6261, 0.2171]], "relaxed_in": "r²SCAN+rVV10", "starting_structure": "a measured one from the Crystallography Open Database"}, "values": {"band_gap_eV": 5.28, "gap_type": "indirect", "valence_top_at": "Γ", "conduction_bottom_at": "near k = (0.13, 0, −0.5)", "least_direct_gap_eV": 5.35, "least_direct_gap_at": "near k = (0.14, 0.03, 0.48)", "band_gap_with_spin_orbit_eV": 5.28}, "ground_state": {"method": "r²SCAN+rVV10", "program": "dft", "energy_above_hull_meV_per_atom": 209, "band_gap_eV": 4.24, "magnetic_order": "none"}, "notes_on_the_results": {"notes": ["Spin–orbit coupling doesn't change the gap in r²SCAN on this structure, and so is taken not to change HSE06's.", "The remaining notes are on the crystal's structure and ground state.", "Its volume ends 5% smaller than in the measured structure from which it began. The calculation leaves out thermal and zero-point expansion."]}, "run_times": {"this_property": ["HSE06 single point with band energies (70 atoms, 8 k-points, bands at 6 k-points): 38 s on 32 vCPUs (Intel Xeon).", "r²SCAN single point, 2 runs (70 atoms): 11 s (18 k-points) and 22 s (60 k-points) on 16 vCPUs (AMD EPYC).", "r²SCAN single point with band energies, 3 runs (70 atoms, 18 k-points): from 17 s (bands at 17 k-points) to 55 s (bands at 69 k-points) on 16 vCPUs (AMD EPYC), summing to 97 s.", "r²SCAN+SOC single point with band energies (70 atoms, 18 k-points, with a search for the band edges over many further k-points): 36 s on 16 vCPUs (AMD EPYC).", "Together these used 65 vCPU-minutes.", "Of these, the runs added for a study of the band edges with spin–orbit coupling (methods run: r²SCAN, r²SCAN+SOC) used 44 vCPU-minutes.", "A calculation may also rest on runs that weren't added for it."]}}